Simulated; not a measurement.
{"formula": "Eu3BiV4O16", "space_group": "C222", "property": "band gap", "method": {"name": "HSE06, without phonons or spin–orbit coupling", "program": "dft", "known_error": "We have no test on trivalent europium, whose empty 4f level may set the gap, and in our tests on three chalcogenides of divalent europium, whose gaps start from 4f levels, HSE06 was 1 to 1.5 eV narrower than the measured gap."}, "notes": ["Whether the gap is direct is left open, since the calculated cell is nearly 2 copies of a smaller one, whose bands it folds together.", "Spin–orbit coupling, which is left out, splits a partly filled f shell, and may change this gap markedly.", "The remaining notes are on the crystal's structure and ground state.", "r²SCAN puts Eu's filled 4f levels too high, which narrows the gap of a compound of divalent Eu or closes it, and its volume can be 5% too small. It also binds trivalent Eu too weakly, by about 0.6 eV for each Eu atom beyond its usual error, in our test against measurement.", "r²SCAN can choose the wrong magnetic order, or give one to a crystal that really has none."], "caution": "The crystal's structure or ground state is in some doubt; see the notes after the results.", "structure": {"cell": {"a": 6.38, "b": 10.285, "c": 10.259}, "sites": [["Eu", "2a", 0, 0, 0], ["Eu", "4k", 0.25, 0.25, 0.2488], ["Bi", "2c", 0.5, 0, 0.5], ["V", "2b", 0, 0.5, 0], ["V", "2d", 0, 0, 0.5], ["V", "4k", 0.25, 0.25, 0.7519], ["O", "8l", 0.0788, 0.3396, 0.6606], ["O", "8l", 0.0783, 0.1598, 0.8422], ["O", "8l", 0.17, 0.0909, 0.4085], ["O", "8l", 0.171, 0.4093, 0.0904]], "relaxed_in": "r²SCAN", "starting_structure": "a guess, made by putting other elements into another crystal's structure, and relaxing or resizing it with learned potentials"}, "values": {"band_gap_eV": 2.99, "gap_type": null, "least_direct_gap_eV": null, "band_gap_with_spin_orbit_eV": null}, "ground_state": {"method": "r²SCAN", "program": "dft", "energy_above_hull_meV_per_atom": 0, "band_gap_eV": 0.45, "band_gap_with_spin_orbit_eV": 0.47, "magnetic_order": "ferromagnetic", "kind_of_order_is_decided_in_this_method": false}, "notes_on_the_results": {"notes": ["HSE06 with spin–orbit coupling isn't set up here for magnets. The change that the coupling makes in r²SCAN would leave a gap of 3.00 eV, but what it does to this partly filled shell there needn't hold in HSE06.", "The remaining notes are on the crystal's structure and ground state.", "Its Eu has a moment of about 6 μB, which marks it as trivalent, or nearly so. The real trivalent ion has no moment in its ground state, since its orbital moment, which is left out here, cancels its spin. r²SCAN also puts its one empty majority-spin 4f level at or just above the Fermi level, which closes any real gap or makes it far too narrow.", "The magnetic order is undecided, since the lowest states are too close to rank with confidence.", "The gap depends on the order: in r²SCAN and on the same k-points, another state, with opposed spins and no net moment, has a gap that is 0.06 eV wider."]}, "run_times": {"this_property": ["HSE06 single point with band energies (24 atoms, 24 k-points, bands at 5 k-points, spin-polarised): 2.4 min on 16 vCPUs (Intel Xeon)."]}}